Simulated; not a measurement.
{"formula": "GeTa2O6", "space_group": "Cc", "property": "Pockels effect", "method": {"name": "r²SCAN perturbation theory for χ⁽²⁾, the Raman tensors, the Born charges and the vibrations at Γ, in a clamped cell at 0 K and at low optical frequency", "program": "The DFT code, with our own scripts for combining those by Veithen, Gonze and Ghosez's formula", "known_error": "In our tests on ten bulk crystals with gaps over 1.5 eV in r²SCAN, a main entry was typically 16% from the measured one and 0.6 to 1.3 times it, but three or four times off against films of AlN and GaN, and other entries were rougher."}, "notes": ["r is in Voigt's notation, with x, y and z along a, b and c. Symmetry gives the entries that aren't listed, and all change sign in the inverted crystal.", "Each largest value is over all polarisations of the light and directions of the field. The field's sense, which isn't given, is the one that makes r positive, and its parts' signs follow that.", "A field E changes the refractive index n by −n³rE/2.", "A direction in square brackets is a lattice vector's.", "The electrons' and the ions' parts are given for the six largest entries only.", "The values leave out spin–orbit coupling.", "The remaining notes are on the crystal's structure and ground state.", "The gap in r²SCAN is typically 20 to 30% too narrow, by our tests."], "structure": {"cell": {"a": 16.9, "b": 4.856, "c": 5.547, "beta": 90.03}, "sites": [["Ge", "4a", 0, 0.1912, 0], ["Ta", "4a", 0.1637, 0.2474, 0.3718], ["Ta", "4a", 0.3268, 0.2544, 0.0341], ["O", "4a", 0.0618, 0.0775, 0.2991], ["O", "4a", 0.1348, 0.4578, 0.6354], ["O", "4a", 0.2103, 0.0627, 0.0495], ["O", "4a", 0.2738, 0.436, 0.3448], ["O", "4a", 0.3502, 0.044, 0.7607], ["O", "4a", 0.4235, 0.4244, 0.0804]], "relaxed_in": "r²SCAN", "starting_structure": "a guess, made by putting other elements into another crystal's structure, and relaxing or resizing it with learned potentials"}, "values": {"largest_r_pm_per_V": 12.1, "largest_n3r_pm_per_V": 162, "largest_n3r_over_the_permittivity_along_the_field_pm_per_V": 3.91, "of_the_largest_r": {"light_polarised": "at θ = 47° from z and φ = 0° from x", "field": "at θ = 35° from z and φ = 0° from x", "electrons_part_pm_per_V": 1.06, "ions_part_pm_per_V": 11.0, "clamped_permittivity_along_the_field": 44.3, "vibrations_that_give_most": [{"frequency_cm-1": 153, "part_pm_per_V": 2.98, "kinetic_energy": "45% on Ta, 32% on O and 23% on Ge"}, {"frequency_cm-1": 169, "part_pm_per_V": 2.63, "kinetic_energy": "69% on O, 19% on Ta and 12% on Ge"}]}, "of_the_largest_n3r_over_the_permittivity": {"light_polarised": "at θ = 48° from z and φ = 0° from x", "field": "along [101]", "refractive_index": 2.373, "r_pm_per_V": 9.7, "electrons_part_pm_per_V": 0.92, "ions_part_pm_per_V": 8.78, "clamped_permittivity_along_the_field": 33.1, "vibrations_that_give_most": [{"frequency_cm-1": 153, "part_pm_per_V": 2.62, "kinetic_energy": "45% on Ta, 32% on O and 23% on Ge"}, {"frequency_cm-1": 169, "part_pm_per_V": 1.94, "kinetic_energy": "69% on O, 19% on Ta and 12% on Ge"}]}, "r_pm_per_V": {"r53": 5.03, "r13": 4.98, "r33": 4.78, "r11": 4.42, "r51": 3.16, "r31": 3.04, "r42": 1.6, "r23": 1.24, "r62": 1.16, "r21": 0.76}, "electrons_parts_pm_per_V": {"r53": 0.4, "r13": 0.34, "r33": 0.46, "r11": 0.33, "r51": 0.35, "r31": 0.4}, "ions_parts_pm_per_V": {"r53": 4.63, "r13": 4.64, "r33": 4.33, "r11": 4.09, "r51": 2.81, "r31": 2.63}, "refractive_indices_for_light_polarised": {"at θ = 46° from z and φ = 180° from x": 2.244, "along b": 2.264, "at θ = 44° from z and φ = 0° from x": 2.374}}, "ground_state": {"method": "r²SCAN", "program": "dft", "energy_above_hull_meV_per_atom": 18, "magnetic_order": "none"}, "notes_on_the_results": {"notes": ["The electrons' response keeps r²SCAN's own gap, which is about 2.7 eV on its k-mesh, though a mesh can miss the band edges. The cell is clamped, as above its acoustic resonances, so the part that a piezoelectric strain adds is left out.", "The product n³r is largest for about the same light and field as r."]}, "run_times": {"this_property": ["r²SCAN DFPT Raman tensors and χ⁽²⁾ with their ground state (18 atoms, 36 k-points, further k-points of its own for the field's response): 3.0 min on 16 vCPUs (AMD EPYC).", "r²SCAN DFPT Γ-point phonons, permittivity and Born charges with their ground state (18 atoms, 72 k-points, further k-points of its own for the field's response): 71 s on 16 vCPUs (AMD EPYC).", "Together these used 66 vCPU-minutes."]}}